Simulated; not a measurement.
{"formula": "Ni6In2N", "space_group": "P4/mmm", "property": "optical response and colour of a metal", "method": {"name": "r²SCAN", "program": "dft", "known_error": "In our tests on 21 metals, its reflectance near 633 nm missed the measured one by 4 percentage points in the median, but by 19 to 28 in copper, TiN and AuAl₂, and in an earlier test by 38 in VN."}, "notes": ["The spectrum is that of independent particles, without local fields or spin–orbit coupling. The free electrons' damping isn't calculated, but taken as 0.1 eV. The transitions between bands are smeared by 0.1 eV, and their lifetimes, which would smooth peaks and dips, are left out.", "A reflectance is a flat surface's at normal incidence, and the colour is that of its mirror reflection in daylight. They and ε are means over polarisations. The film is free-standing and has that mean ε, and the sunlight is AM1.5G. The sphere is far smaller than the wavelength, and a value for a range is a mean over photon energy.", "The lowest plasmon is taken as the first energy at which ε₁ rises through zero with an ε₂ under 2, or under 5 if that zero is sharp. The strongest peak of energy loss can lie far higher. Over 8 eV ε₁ often grazes zero, so the plasmon can be many eV wide, and another zero could have counted. Its energy hasn't been tested against measurement."], "caution": "The crystal's structure or ground state is in some doubt; see the notes after the results.", "values": {"unscreened_plasma_energy_of_free_electrons_eV": 2.89, "least_unscreened_plasma_energy_over_polarisations_eV": 2.24, "polarisation_of_plasmon_and_onset": "across c", "lowest_plasmon_eV": 14.57, "interband_onset_eV": null, "reflectance_percent": {"450 nm": 40, "550 nm": 45, "633 nm": 49, "650 nm": 49}, "permittivity_at_633_nm": {"ε1": -0.44, "ε2": 14}, "interband_ε2": {"0.5 eV": 43, "0.75 eV": 54, "1 eV": 43, "1.25 eV": 31, "1.5 eV": 20, "2 eV": 14, "3 eV": 12, "5 eV": 9.3}, "plasmonic_quality_−ε1/ε2_at_633_nm": 0.03, "colour_CIELAB": {"L*": 73, "a*": 2, "b*": 6, "C*": 6}, "sunlight_absorbed_by_an_opaque_piece_percent": 45, "daylight_through_a_10_nm_film_percent": 34, "width_of_hyperbolic_range_eV": 0.0, "absorption_of_a_small_sphere_in_water_um2_per_um3": {"400 to 700 nm": 18, "700 to 1350 nm": 6.3}, "mean_interband_ε2_from_800_to_2500_nm": 39}, "structure": {"cell": {"a": 3.78, "c": 7.525}, "sites": [["Ni", "2e", 0, 0.5, 0.5], ["Ni", "2f", 0, 0.5, 0], ["Ni", "2g", 0, 0, 0.253], ["In", "2h", 0.5, 0.5, 0.263], ["N", "1a", 0, 0, 0]], "relaxed_in": "r²SCAN", "starting_structure": "a calculated one, made by putting other elements into a structure from the Materials Project or the Crystallography Open Database and relaxing it with the learned potential PET-OMat"}, "ground_state": {"method": "r²SCAN", "program": "dft", "energy_above_hull_meV_per_atom": 38, "magnetic_order": "none"}, "notes_on_the_results": {"notes": ["The free electrons' plasma energy is 2.89 eV (3.2 across c and 2.2 along c). The plasmon is given for light polarised across c, where the crystal conducts best. That polarisation's ε₁ first rises through zero at 1.75 eV, but with an ε₂ of 15 that is too damped to count as a plasmon. The lowest zero that is sharp, or has little loss, is the plasmon at 14.57 eV.", "Up to 8 eV, the mean ε₂ of the transitions between bands has a local peak of 59 at 0.8 eV. For light polarised across c, the ε₂ of the transitions between bands is already over 1 at 0.3 eV, the lowest energy that is looked at, so no onset is given. A clear window, in which it stays under 1 just above the plasmon, is looked for only where the plasmon lies under 5 eV.", "At 633 nm, by axis, ε is 0.94 + 15i across c and −3.2 + 14i along c. Depending on the polarisation, it reflects 47% across c and 53% along c, a contrast of 6 points.", "The absorption of a small sphere of it in water has no strong, clear peak between 0.5 and 5 eV, but rises to 52 μm² per μm³ by 5 eV. The sphere's plasmon needs ε₁ near −3.5 and a small ε₂.", "From 1.75 eV to 2.40 eV, ε₁ is negative for one polarisation and positive for another, and that is the widest of several such stretches. But to count as hyperbolic it has to be larger in size than ε₂ in both, and no such range is 0.05 eV wide. Within that stretch it comes nearest at 2.30 eV, where ε is 1.9 + 13i across c and −1.4 + 9.8i along c.", "The remaining notes are on the crystal's structure and ground state.", "Another structure of this formula, one from Alexandria in space group Fm-3m, lies 22 meV per atom below the crystal."]}, "run_times": {"this_property": ["r²SCAN single point with independent-particle optics (9 atoms, 512 k-points, 136 bands, k·p interpolation between the k-points): 2.0 min on 4 vCPUs (AMD EPYC)."]}}